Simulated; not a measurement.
{"property": "adsorption energy", "adsorbate": "C4F8", "adsorbate_name": "octafluorocyclobutane", "adsorbate_formula": "C4F8", "surface": "W(110), with half a layer of O in threefold hollows (2×1)", "series": ["Adsorption of the fluorocarbons on W(110), with half a layer of O in threefold hollows (2×1), changing the carbon frame", "Adsorption of C4F8 on metals with adsorbed O, changing the metal, with its usual cover of O"], "definition": "The energy of the slab with one adsorbate, less those of the relaxed clean slab and the free adsorbate, so that a negative one means binding. It has no zero-point, thermal or spin–orbit term.", "method": "Plane-wave PAW DFT, with a dipole correction and Gaussian smearing of 0.2 eV, extrapolated to none. r²SCAN+rVV10 relaxed the slabs at a cutoff of 570 eV with a Γ-centred 3×3 mesh. rev-vdW-DF2 and vdW-DF2 each relaxed the lowest structure and its references again, with no search of its own (so a looser form may be lower in it) and with the slab scaled to its own lattice, at 510 eV (570 for vdW-DF2). The free adsorbate is in a box, at Γ with 0.01 eV of smearing, relaxed from a conformer that the learned potential OrbMol chose. The DFT code's cutoffs are the middle of a smooth edge, and its single points have its search for lower electronic states. The slab's runs have no spin.", "slab": "The slab was cut from the bulk crystal, with 4 atomic layers. The lowest 2 are held at the bulk's places. Its cell has 64 W and 8 O, and one adsorbate on one side, which is 0.88 per nm².", "search": "The learned potential PET-MAD with D3 and another learned potential proposed poses from 240 starts and 48 further moves. DFT took a few steps in 10 trials, and went on to relax 4. The search was for the whole molecule, and didn't look for its reactions, whose products may lie much lower. Starts were put in contact, so a barrier may lie between the gas and a structure here.", "known_errors": "This sort of face wasn't checked against measurements. On others r²SCAN+rVV10 mostly bound small adsorbates too strongly, with mean errors of 23% for atoms, radicals and CO on bare metals, 31% for other molecules there and 41% on bare conducting compounds. Against the RPA on its own structures, on Cu, Ru, Mo and TiN, r²SCAN+rVV10 bound molecules more strongly by 0.42 eV on average (44%, in 38 cases), and atoms and radicals by 0.45 eV (12%, in 17). rev-vdW-DF2 did so by 21% and 13%. In 70 random cases, two searches that were at least as thorough as this one differed by over 0.05 eV in five (by up to 1.2 eV, or about 50%), and in a sixth only one of them found a minimum with the molecule whole. So a lower structure is missed in a few per cent or more. In 25 cases, 1.3 to 2 times the area moved the energy by 0.02 eV on average (1%), and 0.19 at most. On ten metallic faces two more held layers moved CO's and O's energies by 0.06 eV on average (2%), and by 0.13 at most.", "adsorption_energy_eV": {"r²SCAN+rVV10": -0.48, "rev-vdW-DF2": -0.32, "vdW-DF2": -0.37}, "agreement": "The 3 functionals agree on the sign. They span 0.16 eV, or 33% of r²SCAN+rVV10's value.", "in_r²SCAN+rVV10": {"geometry": {"about": "A bond here is a distance within 0.4 Å of the sum of two covalent radii, or 0.3 Å with H.", "binding": "No atom of it is within bonding distance of the surface, and it has no ordinary hydrogen bond.", "pair_that_comes_nearest_to_a_bond_ang": {"adsorbate F to surface W": 3.41}, "height_of_its_lowest_F_over_the_outermost_O_ang": 2.21, "largest_move_in_the_slab_but_for_H_ang": {"O": 0.01}, "shortest_distance_to_its_periodic_images_ang": 7.66}, "parts_of_the_energy_eV": {"straining_the_slab": 0.0, "straining_the_adsorbate": 0.01, "joining_the_two_in_those_shapes": -0.49}, "rVV10's_term_within_the_whole_eV": -0.35, "bader_charges_e": {"net_on_the_adsorbate's_atoms": -0.04}, "dipole_of_the_free_adsorbate_debye": 0.0, "work_function_clean_and_covered_eV": [5.13, 5.07], "d_band_centre_of_the_clean_site_from_the_fermi_level_eV": {"W": -0.11}, "structure": {"about": "In Å, from the slab's nearest atom, with z along the outward normal.", "cell_ang": [[10.951, 0.0, 0.0], [-3.65, 10.325, 0.0], [0.0, 0.0, 29.0]], "adsorbate": ["F 0.91 1.45 2.25", "C 0.66 0.28 2.86", "F 1.51 -0.66 2.44", "C -0.85 -0.19 2.83", "F -1.68 0.75 2.38", "F -1.08 -1.35 2.21", "C -0.83 -0.29 4.40", "F -0.80 -1.56 4.83", "F -1.80 0.39 5.02", "C 0.59 0.38 4.43", "F 0.55 1.65 4.85", "F 1.53 -0.29 5.08"], "nearest_atoms_of_the_slab": ["O 0.00 0.00 0.00", "O -0.91 2.58 0.00", "O 0.91 -2.58 0.01", "W 0.51 1.65 -1.13", "W -1.44 -0.83 -1.19", "W 1.42 -0.94 -1.13", "W -2.35 1.75 -1.19", "W -0.52 -3.41 -1.19", "W 3.13 1.75 -1.19", "O -4.56 -2.58 0.01"]}}, "as_the_other_functionals_relaxed_it": {"rev-vdW-DF2": {"lattice_longer_by_percent": 0.3, "distance_from_its_F_to_W_ang": 3.44}, "vdW-DF2": {"lattice_longer_by_percent": 2.7, "distance_from_its_F_to_W_ang": 3.65}}, "orbital_levels_from_the_vacuum_eV": {"about": "An empty level within 1.2 eV of the vacuum is left out.", "r²SCAN+rVV10": {"free_adsorbate": {"highest_filled": -8.22, "lowest_empty": -1.9}}}, "runs_below": "They are those on the slab with its adsorbate, and any that ran out of memory. The references' had like inputs, and are left out with their warnings. The first steps were stopped after six on purpose, which the DFT code can call a failure.", "run_times": ["relaxations with a learned potential, and not DFT (84 atoms): 19 s on one shared H100.", "search for poses with the learned potential PET-MAD-S 1.6.0 and D3 (84 atoms): 753 s on 16 vCPUs (Intel Xeon).", "r²SCAN+rVV10 first steps from several poses in the DFT code, 3 runs (84 atoms): 987 to 5,941 s each on 8 vCPUs (AMD EPYC, Intel Xeon).", "r²SCAN+rVV10 relaxation, 4 runs (84 atoms): 216 to 267 s each on 8 vCPUs (AMD EPYC, Intel Xeon).", "r²SCAN+rVV10 single point, 4 runs (84 atoms): 208 to 1,027 s each on 16 vCPUs (AMD EPYC, Intel Xeon).", "run in the DFT code that needed more memory, 2 runs: 96 to 581 s each on 8 vCPUs (AMD EPYC, Intel Xeon).", "rev-vdW-DF2 relaxation (84 atoms): 1,487 s on 8 vCPUs (Intel Xeon).", "rev-vdW-DF2 single point (84 atoms): 73 s on 16 vCPUs (AMD EPYC).", "vdW-DF2 relaxation (84 atoms): 2,322 s on 16 vCPUs (Intel Xeon).", "vdW-DF2 single point (84 atoms): 111 s on 16 vCPUs (Intel Xeon)."]}